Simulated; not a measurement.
{"formula": "SrVO2(PO4)", "space_group": "P2_1/c", "property": "electronic permittivity and Born charges", "method": {"name": "HSE06 perturbation theory, with the ions held, on the structure from r²SCAN", "program": "dft", "known_error": "In our tests of HSE06 on 19 crystals without moments, the electronic permittivity was typically 2% from the measured one, and at worst 35% too low."}, "notes": ["The indices and the reflectance, at normal incidence, hold well below the gap and above the vibrations, and the polarisability is by Clausius and Mossotti's relation. A single permittivity is a mean over directions, and the single index and the reflectance follow from the mean electronic permittivity. The principal indices are listed lowest first, and the birefringence is their spread.", "Tensors have x along a and y in the plane of a and b, and a Born tensor is that of the atom at its site's listed position, with a row for each direction of the field. An element's sites are numbered in the structure's order.", "The structure's stability wasn't tested in HSE06.", "The remaining notes are on the crystal's structure and ground state.", "In our tests on thirteen oxides of pentavalent V, the gap in r²SCAN was from 13% narrower than the measured one to 30% wider, and more often wider."], "values": {"electronic_permittivity": 3.26, "refractive_index": 1.81, "principal_refractive_indices": [1.755, 1.816, 1.847], "birefringence": 0.092, "reflectance_below_the_gap": 0.083, "electronic_polarisability_Å3_per_formula_unit": 11.7, "electronic_permittivity_tensor": [[3.08, 0, -0.01], [0, 3.41, 0], [-0.01, 0, 3.3]], "born_charges_e": [{"site": "Sr", "mean": 2.81, "tensor": [[2.86, -0.07, 0.05], [0.12, 2.94, 0.53], [-0.04, 0.19, 2.63]]}, {"site": "V", "mean": 4.3, "tensor": [[3.52, -0.98, -0.05], [-1.48, 4.84, -0.34], [-0.02, -0.67, 4.55]]}, {"site": "P", "mean": 3.76, "tensor": [[3.13, 0.12, -0.27], [0.51, 3.95, 1.02], [0.04, 0.9, 4.22]]}, {"site": "O1", "mean": -1.63, "tensor": [[-2.23, 0.67, -0.85], [0.99, -1.17, 0.58], [-0.97, 0.5, -1.49]]}, {"site": "O2", "mean": -1.8, "tensor": [[-1.89, -0.3, 0.69], [-0.07, -1.64, -0.05], [0.81, -0.18, -1.88]]}, {"site": "O3", "mean": -1.89, "tensor": [[-1.11, 0.18, 0.09], [0.28, -1.29, -0.71], [-0.02, -0.18, -3.27]]}, {"site": "O4", "mean": -1.7, "tensor": [[-1.18, -0.06, -0.21], [-0.24, -2.76, -0.5], [-0.27, -0.61, -1.15]]}, {"site": "O5", "mean": -1.86, "tensor": [[-1.61, -0.58, 0.75], [-0.66, -2.06, 0.51], [0.83, 0.65, -1.9]]}, {"site": "O6", "mean": -2.0, "tensor": [[-1.49, 0.2, -0.2], [0.33, -2.8, 0.81], [-0.37, 1.01, -1.72]]}]}, "structure": {"cell": {"a": 5.492, "b": 9.799, "c": 8.493, "beta": 91.08}, "sites": [["Sr", "4e", 0.1468, 0.1875, 0.425], ["V", "4e", 0.338, 0.59, 0.4116], ["P", "4e", 0.3362, 0.608, 0.7851], ["O", "4e", 0.0819, 0.6349, 0.3293], ["O", "4e", 0.1185, 0.5781, 0.8851], ["O", "4e", 0.257, 0.6617, 0.6182], ["O", "4e", 0.3106, 0.0735, 0.9672], ["O", "4e", 0.4739, 0.0311, 0.2702], ["O", "4e", 0.4924, 0.2169, 0.6411]], "relaxed_in": "r²SCAN", "starting_structure": "a measured one from the Crystallography Open Database"}, "ground_state": {"method": "r²SCAN", "program": "dft", "energy_above_hull_meV_per_atom": 0, "magnetic_order": "none"}, "run_times": {"this_property": ["HSE06 single point (36 atoms, 12 k-points): 32 s on 16 vCPUs (AMD EPYC).", "HSE06 DFPT permittivity and Born charges with their ground state (36 atoms, 12 k-points): 11 min on 32 vCPUs (AMD EPYC).", "Together these used 6.1 vCPU-hours."]}}